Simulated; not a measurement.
{"formula": "GdYbS3", "space_group": "Cmcm", "property": "magnetic ordering temperature, exchange couplings and magnons", "method": {"name": "r²SCAN fit to collinear orders' energies, with a classical Monte Carlo", "program": "The DFT code and UppASD 6.0.2", "known_error": "Our tests had too few crystals with such spins to give its error."}, "notes": ["These values belong to the calculated collinear order, which may well not be the real one, and another order would have others.", "The couplings are from the energies of collinear orders, with the relaxed crystal held. 10 runs were made, in cells of up to 20 atoms. The k-meshes have 80 to 160 points.", "The Curie–Weiss temperature is much rougher than an ordering temperature, and can have the wrong sign where couplings compete.", "With the same couplings, quantum spins S would have mean-field and Curie–Weiss temperatures (S + 1)/S times as large as these classical ones.", "The model leaves out the spins' dipolar energy, which matters where they order at a few kelvin.", "The remaining notes are on the crystal's structure and ground state.", "r²SCAN binds trivalent Yb too weakly, by about 0.6 eV for each Yb atom beyond its usual error, and divalent YbCl₂ by 0.4, in our tests against measurement. It also puts Yb's filled 4f levels too high, which narrows the gap of a compound of divalent Yb or closes it.", "Beside the open 4f shell of trivalent Ce, Eu or Yb, the gap in r²SCAN usually opens at the 4f levels, and was 4 to 8 times too narrow in our tests on five oxides.", "r²SCAN can choose the wrong magnetic order, or give one to a crystal that really has none."], "caution": "Some of these results are doubtful; see the notes after them.", "structure": {"cell": {"a": 3.824, "b": 12.53, "c": 9.428}, "sites": [["Gd", "4c", 0, 0.2514, 0.25], ["Yb", "4a", 0, 0, 0], ["S", "4c", 0, 0.9072, 0.25], ["S", "8f", 0, 0.3554, 0.5695]], "relaxed_in": "r²SCAN", "starting_structure": "a guess, made by putting other elements into another crystal's structure, and relaxing or resizing it with learned potentials"}, "values": {"neel_temperature_K": null}, "ground_state": {"method": "r²SCAN", "program": "dft", "energy_above_hull_meV_per_atom": 54, "magnetic_order": "antiferromagnetic", "kind_of_order_is_decided_in_this_method": false}, "notes_on_the_results": {"notes": ["The fit is too poor for any of the figures below to be given as a value. Such a misfit comes from couplings of more than two spins, from orbitals that are filled differently in different orders, or from longer couplings than could be fitted.", "They are fitted to E = −Σ J e·e over pairs of unit vectors, so a positive J favours parallel spins. There are 3 couplings, out to 6.6 Å, which take in those of longer bonds. Of the couplings, 2 are too small to tell from none, and taken as none. The model lacks a coupling between spins two steps apart along a row of neighbours, at 7.6 Å, which no order in a merely doubled cell can show. The fit misses the energies by 3.6 meV per spin, where those energies span 11 meV per spin. The spins are Gd 6.1 μB, by the orders' net moments. In this method it is a metal, whose couplings can reach much further than these cells show, so the fit is rougher than an insulator's. Spin–orbit coupling is left out, and the functional describes the f moments of Yb badly, so what follows may be far from the truth.", "The chief couplings in meV, each with the first atom's number of such neighbours and how their spins lie: Gd–Gd +1.26 (4 at 6.55 Å, half opposed).", "All of one atom's couplings add up to: Gd 0.00 meV. In such a sum each counts as positive where it favours this order. In the model, parallel spins lie 2.5 meV per spin below this order, with the structure held.", "Cooled in UppASD, the model ends in a spiral or canted state, 2.5 meV per spin below this order. In that state the Gd–Gd pairs at 6.55 Å that are opposed in this order have a mean cosine of +1.00. The gain is under twice what the fit misses its own energies by, so it doesn't show which state is really lower.", "In a classical Monte Carlo (UppASD) the cooled state orders at 8.4 K, against 20 K in mean field. That state isn't the collinear order that was calculated. In one direction its order has next to no stiffness, since its layers or chains are hardly coupled or since couplings cancel, and a lone layer or chain of such spins never quite orders. So the Monte Carlo's figure is only an estimate: the temperature at which the order spreads across the finite sample that was simulated, or across one of its layers. Whether and where the real crystal orders would depend on its anisotropy and on quantum fluctuations, which are left out. The Curie–Weiss temperature is +20 K.", "The remaining notes are on the crystal's structure and ground state.", "Learned potentials relaxed some other structures of this formula and put them higher, and DFT didn't calculate them, so one may still be lower.", "The magnetic order is undecided, since the lowest states are too close to rank with confidence."]}, "run_times": {"this_property": ["r²SCAN single point, 8 runs (20 atoms, spin-polarised): from 21 s to 2.5 min (both of those: 90 k-points) on 16 vCPUs, summing to 6.5 min.", "r²SCAN single point, 2 runs (10 atoms, 160 k-points, spin-polarised): 41 to 73 s each on 4 vCPUs (Intel Xeon).", "UppASD, classical Heisenberg Monte Carlo temperature scan with the model's ground state (4 spins and 8 couplings per cell, supercells of some thousands of spins): 37 s on 16 vCPUs (AMD EPYC).", "Together these used 2.0 vCPU-hours."]}}